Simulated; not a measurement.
{"material": "amorphous As₃₀Ge₁₁Si₁₁Te₄₈", "nominal_atomic_percent": {"As": 30.0, "Ge": 11.0, "Si": 11.0, "Te": 48.0}, "how_its_cells_were_made": "A learned potential (a NEP) cooled 6 melts of about 100 atoms (starting temperature 1200 K) at 0.7 K/ps, under 0.3 GPa, and another, PET-MAD, annealed them. VASP, in r²SCAN+rVV10 without spin, then relaxed each glass's atoms and volume at 0 K. The melts were cooled under a load, which was chosen to bring six trial glasses near their measured densities. So fast a quench leaves more disorder than a real glass has, and the composition may really crystallise or unmix.", "cell": "Number 2 of 6. One cell's values scatter about the glass's.", "atoms_in_the_cell": {"As": 30, "Ge": 11, "Si": 11, "Te": 48}, "structure": {"method": "A learned potential's quench, last relaxed in r²SCAN+rVV10 by our DFT code.", "cubic_cell_side_angstrom": 14.657, "positions_angstrom": {"As": [[6.04, 5.78, 9.18], [7.27, 9.84, 13.05], [13.34, 11.23, 6.01], [3.77, 8.12, 11.76], [1.28, 9.19, 8.02], [5.86, 6.83, 0.27], [9.51, 1.71, 2.78], [6.69, 2.49, 4.41], [1.26, 9.7, 10.45], [6.94, 2.66, 10.69], [11.77, 13.83, 9.91], [4.42, 12.45, 13.81], [13.86, 6.57, 3.46], [12.85, 8.79, 5.74], [7.46, 9.61, 2.97], [4.65, 0.94, 4.15], [5.78, 0.78, 7.43], [11.13, 12.37, 6.24], [13.41, 6.24, 8.69], [0.46, 8.14, 4.95], [4.81, 3.77, 10.02], [10.45, 12.46, 3.85], [2.43, 2.09, 4.41], [4.93, 14.19, 9.39], [4.25, 12.04, 8.27], [4.47, 11.65, 2.87], [14.28, 6.97, 10.89], [4.41, 7.65, 9.46], [6.06, 11.02, 11.23], [6.75, 11.73, 1.89]], "Ge": [[10.34, 6.67, 2.02], [1.0, 5.83, 1.91], [10.64, 3.76, 3.9], [8.53, 3.29, 0.94], [2.6, 6.26, 12.95], [6.04, 7.74, 12.66], [4.59, 2.87, 7.73], [4.59, 13.13, 4.82], [14.07, 3.62, 13.42], [6.22, 0.75, 12.1], [7.38, 13.14, 11.65]], "Si": [[5.73, 10.64, 0.02], [13.61, 8.51, 7.97], [13.91, 11.03, 10.55], [9.64, 10.17, 3.78], [7.0, 9.97, 5.29], [3.66, 13.21, 1.27], [7.61, 1.27, 8.86], [9.74, 0.38, 13.78], [12.03, 6.84, 11.71], [12.35, 1.13, 11.1], [11.62, 0.87, 8.16]], "Te": [[5.01, 8.89, 6.36], [8.4, 13.58, 9.29], [0.87, 3.37, 0.94], [11.71, 4.98, 13.41], [7.25, 10.0, 9.21], [7.4, 0.94, 14.6], [2.59, 12.96, 6.45], [8.46, 14.16, 4.27], [1.22, 10.1, 3.39], [13.21, 2.55, 9.2], [12.01, 9.97, 9.3], [9.51, 2.29, 7.56], [4.33, 0.98, 1.61], [13.3, 10.98, 13.0], [6.34, 3.96, 2.32], [12.14, 3.94, 6.08], [0.97, 4.73, 11.42], [1.93, 11.43, 13.55], [4.26, 4.82, 14.32], [1.04, 14.61, 3.9], [3.08, 5.45, 3.57], [10.08, 1.98, 11.87], [13.61, 11.73, 3.44], [12.0, 4.58, 1.84], [11.43, 9.1, 2.33], [11.34, 0.76, 1.09], [5.8, 4.4, 5.97], [14.61, 4.57, 5.01], [9.27, 9.25, 6.14], [9.51, 12.61, 13.18], [9.19, 6.63, 14.31], [14.12, 1.0, 12.9], [7.58, 6.22, 11.23], [11.32, 8.79, 13.2], [12.45, 0.0, 5.95], [3.64, 1.11, 12.69], [4.09, 8.8, 0.62], [2.67, 11.91, 10.44], [2.24, 6.71, 8.25], [14.42, 13.33, 9.67], [1.17, 13.31, 1.02], [10.88, 6.34, 9.5], [6.77, 12.39, 6.16], [4.06, 8.09, 3.74], [9.14, 5.9, 4.2], [2.09, 2.38, 7.06], [2.8, 0.98, 10.02], [0.81, 7.43, 14.51]]}}, "density": {"method": "The volume that VASP's r²SCAN+rVV10 gave after the learned potential's quench.", "known_error": "It was about 4% under the measured density in 32 chalcogenide glasses and films.", "g_per_cm3": 5.0}, "thermal_conductivity": {"method": "Calculated by the harmonic theory of Allen and Feldman, in r²SCAN+rVV10 without spin, by our plane-wave PAW DFT code. That relaxed the cell's atoms again at its volume, to 0.003 eV/Å, and found its force constants by perturbation theory, at 300 eV and Γ. They were interpolated to 4×4×4 wavevectors, with the long-ranged forces of the Born charges. A mode's diffusivity sums its couplings to the others by the heat flux, and we gave that sum's delta function a Gaussian's standard deviation of 0.36 meV, which is four spacings of the lower half of the modes. The modes have Bose–Einstein statistics, and the structure is frozen at every temperature. Anharmonicity, the long free paths of sound waves, any electrons' heat and a film's interfaces are left out.", "known_error": "It usually reads low, and it failed its check on changes. For about 35 chalcogenide glasses and films at room temperature, it gave a median of about 0.75 of the measured value, and 0.6 to 1.15 for eight in ten. Most bulk selenides read about 0.7, as did Ge₂Sb₂Te₅, the best-measured film, while one laboratory's films and two Te-rich glasses mostly read high. It followed the changes among bulk Ge–Ga–Se glasses, but among like tellurides it did worse than assuming none. Other temperatures are unchecked, and many such glasses soften or crystallise below 600 K.", "at_300_k_w_per_m_k": 0.133, "along_x_y_and_z_at_300_k_w_per_m_k": [0.119, 0.13, 0.15], "by_temperature_w_per_m_k": {"100 K": 0.124, "150 K": 0.129, "200 K": 0.131, "250 K": 0.132, "300 K": 0.133, "400 K": 0.134, "500 K": 0.134, "600 K": 0.134}}, "dielectric_response": {"method": "Perturbation theory in r²SCAN+rVV10 by our DFT code, on one shifted k-point, with the ions' part from the harmonic modes at Γ. One soft mode can dominate that part in a cell.", "known_error": "These weren't checked against measurements, and defect levels in a quenched cell's gap can inflate them. In 99 chalcogenide cells the electronic constant was a median 6% above that of a method in VASP, and the static one 9%. In this cell, the program warned that the k-points may be too few for this response.", "electronic_dielectric_constant": 16.0, "static_dielectric_constant": 42.6, "mean_born_charges_e": {"As": 0.0, "Ge": 1.89, "Si": 1.8, "Te": -0.85}}, "run_times": ["r²SCAN+rVV10 relaxation, perturbation theory with a field and Allen–Feldman sums in our DFT code (100 atoms): 999 s on 16 vCPUs (AMD EPYC)."]}